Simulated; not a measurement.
{"formula": "Sc2AsP", "space_group": "P6_3/mmc", "property": "relaxed structure and formation energy", "method": {"name": "r²SCAN", "program": "dft", "known_error": "On compounds other than oxides and halides in our tests, it missed measured formation enthalpies by 0.06 eV per atom and volumes by 1.6% on average. Its competing phases and elements may have used any of our builds. Put on one zero, their energies agreed within 0.13 meV per atom in nine of ten, but about one magnetic run in fifty ended in another state."}, "notes": ["A learned potential took the relaxation's first steps, and DFT finished it. No distortion of lower symmetry was looked for, except any that an order of spins or orbitals brings, so the crystal may be unstable against one.", "The hull is built from a list of measured and predicted phases of these elements, in the same method. Most of those were relaxed by a learned potential and then loosely by DFT, which in a few left the potential's cell as it was.", "In our tests the cohesive energies of 22 transition metals missed by 0.4 eV per atom on average, and a compound carries its elements' errors in proportion.", "The states at the Fermi level are averaged over about 0.1 eV.", "The formation energy is relative to hcp Sc (ferromagnetic in r²SCAN, unlike the real metal; the moments lower that metal by about 40 meV per Sc atom), black As (not its usual form) and black P (measured enthalpies usually start from red P or else from white P, which lies higher)."], "caution": "Some of these results are doubtful; see the notes after them.", "values": {"formation_energy_eV_per_atom": -1.605, "energy_above_hull_meV_per_atom": 37, "cohesive_energy_eV_per_atom": 5.18, "band_gap_eV": 0.0, "states_at_fermi_level_per_eV_per_atom": 0.12, "unenhanced_sommerfeld_coefficient_mJ_per_K2_per_mol_of_atoms": 0.29, "density_g_per_cm3": 4.08, "volume_Å3_per_atom": 19.93, "magnetic_order": "none", "dimensions_of_bonding": 3, "is_polar": false, "nearest_neighbours_Å": {"Sc–P": 2.66, "Sc–As": 2.76}, "neighbours": {"Sc": "3 P at 2.66 Å, 3 As at 2.76 Å and 1 Sc at 3.35 Å [ScP₃As₃ octahedron]", "As": "6 Sc at 2.76 Å", "P": "6 Sc at 2.66 Å"}, "lowest_mixture_of_other_formulas": [{"formula": "ScAs", "space_group": "Fm-3m", "share_of_atoms": 0.5, "formation_energy_eV_per_atom": -1.593, "structure_is_from": "the Materials Project"}, {"formula": "ScP", "space_group": "Fm-3m", "share_of_atoms": 0.5, "formation_energy_eV_per_atom": -1.693, "structure_is_from": "the Materials Project"}], "energy_above_that_mixture_meV_per_atom": 37}, "structure": {"cell": {"a": 3.804, "c": 12.723}, "sites": [["Sc", "4f", "1/3", "2/3", 0.6184], ["As", "2c", "1/3", "2/3", 0.25], ["P", "2a", 0, 0, 0]], "relaxed_in": "r²SCAN", "before_relaxation": {"source": "a calculated one from the Alexandria database", "space_group": "P6_3/mmc", "cell": {"a": 3.804, "c": 12.744}, "sites": [["Sc", "4f", "1/3", "2/3", 0.6177], ["As", "2c", "1/3", "2/3", 0.25], ["P", "2a", 0, 0, 0]]}}, "notes_on_the_results": {"notes": ["Through its 3 As and 3 P, Sc shares a face with 1 Sc, edges with 9 Sc, and corners with 9 Sc (Sc–As/P–Sc 133 to 180°).", "Another structure of this formula, one from Alexandria in space group R-3m, lies 34 meV per atom below the crystal. That structure has a formation energy of −1.640 eV per atom and 19.6 Å³ per atom, and is listed with 4 atoms in its primitive cell. On its own mesh of k-points, that structure's gap is zero in r²SCAN.", "No lower state came from starting with parallel spins.", "Its electrons could fill whole bands, but these overlap the next by at least 1.13 eV."]}, "run_times": {"relaxation_and_ground_state": ["The learned potential PET-MAD, first guess at the structure, which DFT may not use (8 atoms): 13 s on 4 vCPUs (AMD EPYC).", "r²SCAN single point, 5 runs (8 atoms): from 6 s (243 k-points, light settings) to 14 s (676 k-points) on 4 vCPUs (Intel Xeon), summing to 48 s.", "r²SCAN relaxation (8 atoms, 300 k-points, 5 steps): 11 s on 4 vCPUs (Intel Xeon).", "r²SCAN single point with band energies (8 atoms, 300 k-points, bands at 152 k-points): 13 s on 4 vCPUs (Intel Xeon).", "Together these used 5.7 vCPU-minutes."]}}